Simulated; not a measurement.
{"formula": "MgAu14Zn", "space_group": "P4/mmm", "property": "electric field gradients and quadrupole couplings", "method": {"name": "r²SCAN", "program": "dft", "known_error": "In our tests on 74 crystals, 83 quadrupole couplings of various elements lay typically 10% from the measured ones, and within 25% four times in five, though small ones can be far off."}, "notes": ["Spin–orbit coupling is left out, which can move the gradients at and beside Au. In our tests it moved some heavy elements' by next to nothing, and Bi's in Bi₂Se₃ by over half."], "caution": "Some of these results are doubtful; see the notes after them.", "values": {"sites": null}, "structure": {"cell": {"a": 5.788, "c": 8.236}, "sites": [["Mg", "1a", 0, 0, 0], ["Au", "1b", 0, 0, 0.5], ["Au", "1d", 0.5, 0.5, 0.5], ["Au", "2e", 0, 0.5, 0.5], ["Au", "2f", 0, 0.5, 0], ["Au", "8r", 0.2508, 0.2508, 0.2434], ["Zn", "1c", 0.5, 0.5, 0]], "relaxed_in": "r²SCAN", "starting_structure": "a calculated one from the Alexandria database"}, "ground_state": {"method": "r²SCAN", "program": "dft", "energy_above_hull_meV_per_atom": 11, "magnetic_order": "none"}, "notes_on_the_results": {"notes": ["The gradients are for atoms at rest. Vzz is the tensor's principal value of largest size, in 10²¹ V/m², and η its asymmetry. C_Q is the size of eQVzz/h, for ¹⁹⁷Au, which has spin 3/2 and Q = +547 mb (Stone, IAEA, INDC(NDS)-0833, 2021). A site's number counts its element's sites in the structure's order. None is given as a value, since a gradient at Au didn't settle.", "The gradient at Au1 didn't settle, since its Vzz of about +0.92 changes by 0.32 on a coarser mesh of k-points.", "At Au2, Vzz = +2.21 along c and η = 0, so ¹⁹⁷Au has C_Q = 29.2 MHz and its NQR line at 14.6 MHz.", "The gradient at Au3 didn't settle, since its Vzz of about +0.72 changes by 0.23 on a coarser mesh of k-points.", "At Au4, Vzz = −11.2 along c and η = 0.33, so ¹⁹⁷Au has C_Q = 148 MHz and its NQR line at 75.5 MHz.", "At Au5, Vzz = −6.04 at right angles to c and η = 0.40, so ¹⁹⁷Au has C_Q = 79.9 MHz and its NQR line at 41.0 MHz.", "By Löwdin's projections, Au2's d orbitals hold 9.80 electrons, and dxy + dx²−y² − (dxz + dyz)/2 − dz² is −0.01, with z along the axis of Vzz; Au4's d orbitals hold 9.78 electrons, and dxy + dx²−y² − (dxz + dyz)/2 − dz² is +0.02, with z along the axis of Vzz; Au5's d orbitals hold 9.78 electrons, and dxy + dx²−y² − (dxz + dyz)/2 − dz² is +0.01, with z along the axis of Vzz. These counts move charge from anions to cations, so they compare only between sites with like neighbours, and to about 0.03 electron. A positive imbalance makes Vzz more positive, but uneven p orbitals, which aren't counted, often outweigh it.", "Vzz at other sites: Mg −0.13, Zn −0.35.", "At another element's site that isn't called unsure, a coarser mesh of k-points may change the gradient by up to a quarter, or by 0.04 × 10²¹ V/m² where it is small."]}, "run_times": {"this_property": ["r²SCAN single point with electric field gradients (16 atoms, 720 k-points, 800 eV cutoff): 1.8 min on 16 vCPUs (Intel Xeon).", "r²SCAN single point with electric field gradients (16 atoms, 360 k-points, 800 eV cutoff): 2.2 min on 4 vCPUs (Intel Xeon).", "r²SCAN single point (16 atoms, 768 k-points): 36 s on 16 vCPUs (Intel Xeon).", "Together these used 47 vCPU-minutes."]}}